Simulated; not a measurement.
{"formula": "Cu3GaTe4", "space_group": "R3m", "property": "plasma frequency and Fermi velocity", "method": {"name": "r²SCAN+rVV10", "program": "The DFT code and BoltzTraP2 26.3.1", "known_error": "In our tests on 28 metals, its plasma frequencies missed the measured ones by 13% in the median and were mostly too high, most of all in the magnets Fe and FeSn, at 1.7 and 2.6 times the measured."}, "notes": ["BoltzTraP2 interpolated the bands from 765 irreducible k-points. The sums over the Fermi surface are at 300 K, without spin–orbit coupling. The plasma frequency is Drude's, unscreened. All electrons are taken to have one mean free path λ, which isn't calculated. Correlations that make electrons heavier are left out."], "caution": "The crystal's structure or ground state is in some doubt; see the notes after the results.", "structure": {"cell": {"a": 4.168, "c": 41.022}, "sites": [["Cu", "3a", 0, 0, 0], ["Cu", "3a", 0, 0, 0.2523], ["Cu", "3a", 0, 0, 0.5055], ["Ga", "3a", 0, 0, 0.7464], ["Te", "3a", 0, 0, 0.1905], ["Te", "3a", 0, 0, 0.4425], ["Te", "3a", 0, 0, 0.6838], ["Te", "3a", 0, 0, 0.9384]], "relaxed_in": "r²SCAN+rVV10", "starting_structure": "a calculated one from the Alexandria database"}, "values": {"plasma_frequency_eV": 3.46, "rms_fermi_velocity_1e5_m_per_s": 4.68, "resistivity_times_mean_free_path_1e-16_ohm_m2": 20.0, "lowest_plasma_frequency_eV": 2.73, "highest_plasma_frequency_eV": 3.78, "resistivity_times_mean_free_path_along_best_axis_1e-16_ohm_m2": 16.9, "resistivity_times_mean_free_path_along_worst_axis_1e-16_ohm_m2": 31.5}, "ground_state": {"method": "r²SCAN+rVV10", "program": "dft", "energy_above_hull_meV_per_atom": 52, "magnetic_order": "none"}, "notes_on_the_results": {"notes": ["The plasma frequency is 3.78 eV in the ab plane and 2.73 along c, with a root mean square of 3.46. On their own k-mesh, these sums have 0.54 states per eV and atom at the Fermi level.", "The resistivity times λ is 16.9 × 10⁻¹⁶ Ω m² in the ab plane and 31.5 along c, with a harmonic mean of 20.0.", "The remaining notes are on the crystal's structure and ground state.", "Another structure of this formula, one from Alexandria in space group Pmn2_1, lies 34 meV per atom below the crystal."]}, "run_times": {"this_property": ["r²SCAN+rVV10 single point with band energies (8 atoms, 256 k-points, bands at 49 k-points): 67 s on 4 vCPUs (Intel Xeon).", "r²SCAN+rVV10 single point with band energies, 6 runs (8 atoms, 256 k-points): from 9 s (bands at 111 k-points) to 54 s (bands at 765 k-points) on 16 vCPUs, summing to 2.5 min.", "BoltzTraP2, band interpolation and Boltzmann transport, 4 runs (8 atoms, 7 bands): from 3 s (49 irreducible k-points) to 7 s (765 irreducible k-points) on 4 vCPUs (Intel Xeon), summing to 18 s.", "Together these used 46 vCPU-minutes."]}}